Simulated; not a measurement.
{"formula": "Cr5NiIr6", "space_group": "Immm", "property": "relaxed structure and formation energy", "method": {"name": "r²SCAN", "program": "dft", "known_error": "On magnetic metals in our tests, it missed measured formation enthalpies by 0.08 eV per atom and volumes by 2% on average. Its competing phases and elements may have used any of our builds. Put on one zero, their energies agreed within 0.13 meV per atom in nine of ten, but about one magnetic run in fifty ended in another state."}, "notes": ["A learned potential took the relaxation's first steps, and DFT finished it. No distortion of lower symmetry was looked for, except any that an order of spins or orbitals brings, so the crystal may be unstable against one.", "The values with spin–orbit coupling rest on a further run, with no atom moved and the spins started along c. All the others leave it out.", "The hull is built from a list of measured and predicted phases of these elements, in the same method. Most of those were relaxed by a learned potential and then loosely by DFT, which in a few left the potential's cell as it was.", "In our tests the cohesive energies of 22 transition metals missed by 0.4 eV per atom on average, and a compound carries its elements' errors in proportion.", "The states at the Fermi level are averaged over about 0.1 eV.", "A label such as Cr1 counts that element's sites, in the structure's order.", "The formation energy is relative to antiferromagnetic bcc Cr, ferromagnetic fcc Ni and fcc Ir.", "Our list of phases has no other structure of this formula, so none was compared.", "r²SCAN puts the magnetic metals Cr, Fe and Co too low in energy beside many of their compounds, so one that has been made can seem unstable, most of all where that element is among its competing phases. In our tests, the formation energies of CoSb, Co₂P, Zr₂Co, HfCo₂, FeGe, FeSi and Cr₃Si lay about 0.1 to 0.2 eV per atom above measured ones, but those of Pt's alloys with Cr or Fe (CrPt₃, FePt, FePt₃ and Fe₃Pt) lay about as far below.", "r²SCAN can give a metal moments that are too large, or that the real one lacks, and can choose the wrong order.", "r²SCAN's large moments on Cr made several metals' volumes over 5% too large in our tests."], "values": {"formation_energy_eV_per_atom": -0.215, "energy_above_hull_meV_per_atom": 14, "cohesive_energy_eV_per_atom": 5.62, "band_gap_eV": 0.0, "states_at_fermi_level_per_eV_per_atom": 0.8, "unenhanced_sommerfeld_coefficient_mJ_per_K2_per_mol_of_atoms": 1.89, "density_g_per_cm3": 15.22, "volume_Å3_per_atom": 13.38, "magnetic_order": "antiferromagnetic", "kind_of_order_is_decided_in_this_method": true, "net_moment_μB_per_formula_unit": 0.0, "formation_energy_with_spin_orbit_eV_per_atom": -0.218, "band_gap_with_spin_orbit_eV": 0.0, "states_at_fermi_level_with_spin_orbit_per_eV_per_atom": 0.83, "dimensions_of_bonding": 3, "is_polar": false, "nearest_neighbours_Å": {"Ni–Ir": 2.61, "Cr–Ir": 2.62}, "neighbours": {"Cr1": "8 Ir (4 at 2.66 and 4 at 2.69 Å) and 4 Cr at 2.67 Å [cuboctahedron]", "Cr2": "8 Ir (6 at 2.62 and 2 at 2.68 Å), 2 Ni at 2.71 Å and 2 Cr at 2.72 Å [cuboctahedron]", "Cr3": "8 Ir (2 at 2.66, 2 at 2.67 and 4 at 2.68 Å) and 4 Cr (2 at 2.67 and 2 at 2.72 Å) [cuboctahedron]", "Ni": "8 Ir at 2.61 Å and 4 Cr at 2.71 Å [cuboctahedron]", "Ir1": "2 Ni at 2.61 Å, 6 Cr (2 at 2.62, 2 at 2.66 and 2 at 2.69 Å) and 4 Ir at 2.69 Å [cuboctahedron]", "Ir2": "1 Ni at 2.61 Å, 7 Cr at 2.62 to 2.68 Å and 4 Ir (2 at 2.69 and 2 at 2.73 Å) [cuboctahedron]"}, "shortest_distances_of_other_pairs_Å": {"Ni–Ni": 3.82}, "lowest_mixture_of_other_formulas": [{"formula": "CrIr", "space_group": "Pmma", "share_of_atoms": 0.75, "formation_energy_eV_per_atom": -0.249, "structure_is_by_analogy": true}, {"formula": "CrIr3", "space_group": "Pm-3m", "share_of_atoms": 0.167, "formation_energy_eV_per_atom": -0.249, "structure_is_from": "the Materials Project"}, {"formula": "Ni", "share_of_atoms": 0.083}], "energy_above_that_mixture_meV_per_atom": 14}, "structure": {"cell": {"a": 3.82, "b": 7.346, "c": 11.445}, "sites": [["Cr", "2a", 0, 0, 0], ["Cr", "4i", 0, 0, 0.3317], ["Cr", "4j", 0.5, 0, 0.1626], ["Ni", "2d", 0.5, 0, 0.5], ["Ir", "4h", 0, 0.2419, 0.5], ["Ir", "8l", 0, 0.2554, 0.165]], "relaxed_in": "r²SCAN", "before_relaxation": {"source": "a calculated one from the Alexandria database", "space_group": "Immm", "cell": {"a": 3.813, "b": 7.293, "c": 11.48}, "sites": [["Cr", "2a", 0, 0, 0], ["Cr", "4i", 0, 0, 0.3314], ["Cr", "4j", 0.5, 0, 0.1605], ["Ni", "2d", 0.5, 0, 0.5], ["Ir", "4h", 0, 0.2479, 0.5], ["Ir", "8l", 0, 0.2502, 0.1668]]}}, "run_times": {"relaxation_and_ground_state": ["The learned potential PET-OMat, first guess at the structure, which DFT may not use (12 atoms): 8 s on 4 vCPUs (AMD EPYC).", "r²SCAN single point (12 atoms, 72 k-points, spin-polarised): 74 s on 4 vCPUs (Intel Xeon).", "r²SCAN relaxation, with its SCF unconverged (12 atoms, 288 k-points, spin-polarised): 2.0 min on 16 vCPUs (Intel Xeon).", "r²SCAN relaxation (12 atoms, 288 k-points, spin-polarised, 7 steps): 8.1 min on 16 vCPUs (AMD EPYC).", "r²SCAN single point, 12 runs (12 atoms, 189 k-points, light settings): from 19 s to 59 s (spin-polarised) on 4 vCPUs (Intel Xeon), summing to 7.4 min.", "r²SCAN single point, 21 runs (spin-polarised): from 8 s (12 atoms, 288 k-points, light settings) to 53 s (24 atoms, 150 k-points, light settings) on 16 vCPUs, summing to 9.4 min.", "r²SCAN relaxation, 4 runs (spin-polarised): from 19 s (12 atoms, 540 k-points, 4 steps) to 1.9 min (24 atoms, 144 k-points, 6 steps) on 16 vCPUs, summing to 3.7 min.", "r²SCAN single point with band energies (24 atoms, 270 k-points, bands at 150 k-points, spin-polarised): 54 s on 16 vCPUs (AMD EPYC).", "r²SCAN single point with density of states (24 atoms, 72 k-points, 576-point k-mesh for the density of states, spin-polarised): 24 s on 16 vCPUs (AMD EPYC).", "r²SCAN+SOC single point with density of states (24 atoms, 72 k-points, 576-point k-mesh for the density of states): 2.0 min on 16 vCPUs (AMD EPYC).", "Together these used 7.7 vCPU-hours."]}}